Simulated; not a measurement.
{"formula": "NaLa5S8", "space_group": "I-4", "property": "effective masses", "method": {"name": "r²SCAN without spin–orbit coupling or phonons, as the bare bands' conductivity masses, averaged over each edge's carriers at 300 K", "program": "The DFT code and BoltzTraP2 26.3.1", "known_error": "In our tests against HSE06 with spin–orbit coupling, r²SCAN's mean masses were 8% off for the electrons of 12 semiconductors and 13% off for the holes of nine, which were mostly too light."}, "notes": ["A carrier's mass is the harmonic mean over directions.", "The distance to the next band is the least at one k-point, among the states within 0.1 eV of the edge.", "Spin–orbit coupling splits a degenerate valence top, and can make the holes' density-of-states mass lighter.", "The remaining notes are on the crystal's structure and ground state.", "The gap in r²SCAN is typically 20 to 30% too narrow, by our tests."], "values": {"electron_mass_mₑ": 0.85, "electron_masses_by_direction_mₑ": {"in the ab plane": 0.73, "along c": 1.2}, "electron_density_of_states_mass_mₑ": 0.81, "effective_density_of_conduction_states_at_300_K_per_cm3": 1.8e+19, "conduction_bottom_at": "Γ", "distance_to_the_next_conduction_band_eV": 0.19, "hole_mass_mₑ": 1.4, "hole_masses_by_direction_mₑ": {"in the ab plane": 1.0, "along c": 5.3}, "hole_density_of_states_mass_mₑ": 4.9, "effective_density_of_valence_states_at_300_K_per_cm3": 2.7e+20, "valence_top_at": "Γ", "distance_to_the_next_valence_band_eV": 0.0}, "structure": {"cell": {"a": 8.756, "c": 8.751}, "sites": [["Na", "2a", 0, 0, 0], ["La", "2c", 0, 0.5, 0.25], ["La", "8g", 0.1315, 0.2521, 0.6295], ["S", "8g", 0.0728, 0.3255, 0.9507], ["S", "8g", 0.0749, 0.1812, 0.3117]], "relaxed_in": "r²SCAN", "starting_structure": "a calculated one from the Open Quantum Materials Database"}, "ground_state": {"method": "r²SCAN", "program": "dft", "energy_above_hull_meV_per_atom": 0, "magnetic_order": "none"}, "notes_on_the_results": {"notes": ["Two bands meet at the valence top, to within 5 meV."]}, "run_times": {"this_property": ["r²SCAN single point with band energies, 2 runs (14 atoms, 3×3×3 k-mesh): 9 s (bands at 1 k-point) and 36 s (bands at 32 k-points) on 4 vCPUs (Intel Xeon).", "r²SCAN single point with band energies, 5 runs (14 atoms, 3×3×3 k-mesh): from 30 s (bands at 194 k-points) to 54 s (bands at 320 k-points) on 16 vCPUs (Intel Xeon), summing to 3.5 min.", "BoltzTraP2, band interpolation and Boltzmann transport (14 atoms, 10 bands, 650 irreducible k-points): 18 s on 4 vCPUs (Intel Xeon).", "Together these used 59 vCPU-minutes."]}}